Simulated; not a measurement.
{"material": "amorphous La₃₈Al₂₄Hf₂₁Si₁₇ oxide", "family": "amorphous high-κ oxides", "design": {"base": "La", "second": "Si", "second_percent": 17, "third": "Al", "third_percent": 24, "fourth": "Hf", "fourth_percent": 21, "nitrogen": 0}, "nominal_atomic_percent": {"Al": 8.92, "Hf": 7.81, "La": 14.13, "O": 62.83, "Si": 6.32}, "method": "One cell of this glass, which learned potentials quenched from the melt and DFT then relaxed. One cell's values scatter about the glass's. Springs kept the hot anions from pairing. So fast a quench leaves more disorder than a real glass has, and the composition may really crystallise or unmix. VASP then calculated the cells in r²SCAN+rVV10 at one k-point, without spin. A cell counts as relaxed if no force is over 0.15 eV/Å. A learned potential proposes how the ions follow a strain or a field, and directions in which it slides are pinned. That can leave one cell's modulus a fifth too high. The moduli are Voigt's averages, an upper bound. Neighbours are counted within 1.32 times the cation's usual distance to its three nearest anions, and their means are over the cations. The mean bond length averages each kind of bond's median. The formation energy is from the elements' crystals and molecules, whose runs had their own cutoff and k-meshes, with no correction. The electrons' responses are plain r²SCAN's. The spectrum is of independent electrons on a finer mesh, with the empty bands raised by HSE06's shift. Tauc's line is fitted where α is 30,000 to 200,000 per cm, and no gap is given where it ends well below the cells' lowest transitions. The index is at 633 nm, from ε∞ in a finite field, with that spectrum's dispersion.", "check_against_measurements": {"summary": "Against measurements on dense films and bulk glasses of oxides and oxynitrides, this method's mean error, and its root-mean-square error in a change, were: density 1% low and 5% (45 cases); Young's modulus 18% low and 21% (29 cases); index 1% high and 3% (34 cases); dielectric constant κ 3% low and 37% (76 cases); Tauc gap 13% low and 23% (31 cases, and 1 with no value). Over amorphous materials of all sorts, they were 1% high and 2% for 50 bond lengths, and 1% high and 13% for 53 coordination numbers. No formation energy or thermal conductivity was compared.", "properties": {"density": {"bar": "met", "least_change_taken_as_resolved": "12%"}, "Young's modulus": {"bar": "missed, with an error in a change of 21% (23% among films), against a bar of 11% and 64% for predicting no change", "least_change_taken_as_resolved": "26%"}, "refractive index": {"bar": "missed, with an error in a change of 4.1% among films, against a bar of 3.5% and 19% for predicting no change", "least_change_taken_as_resolved": "7%"}, "dielectric constant κ": {"bar": "missed, with an error in a change of 37% (45% among films), against a bar of 15% and 90% for predicting no change", "least_change_taken_as_resolved": "57%"}, "Tauc gap": {"bar": "missed, with an error in a change of 23%, against a bar of 9% and 39% for predicting no change", "least_change_taken_as_resolved": "26%"}, "mean bond length": {"bar": "missed, with an error in a change of 2.7% among films, against a bar of 2% and 22% for predicting no change", "least_change_taken_as_resolved": "4%"}, "mean coordination number": {"bar": "missed, with an error in a change of 13% (15% among films), against a bar of 10% and 69% for predicting no change", "least_change_taken_as_resolved": "17%"}}}, "atoms_in_the_cell": {"Al": 9, "Hf": 8, "La": 15, "O": 64, "Si": 6}, "density_g_per_cm3": 5.804, "youngs_modulus_gpa": 81.271, "mean_coordination": 5.711, "mean_bond_length_angstrom": 2.196, "formation_energy_ev_per_atom": -3.524, "static_dielectric_constant": 15.565, "refractive_index": 1.899, "tauc_gap_ev": 5.922, "bulk_modulus_gpa": 77.93, "shear_modulus_gpa": 30.641, "electronic_dielectric_constant": 3.524, "hse06_gap_between_levels_at_gamma_ev": 5.416, "failures": [], "structure_from_the_learned_potential": {"cubic_cell_side_angstrom": 11.241, "positions_angstrom": {"Al": [[5.224, 10.005, 10.017], [9.827, 0.007, 2.407], [4.91, 4.368, 8.751], [8.256, 10.218, 5.041], [6.822, 8.755, 7.43], [9.026, 9.806, 10.765], [10.785, 10.561, 8.164], [0.007, 1.381, 10.083], [3.745, 6.495, 2.254]], "Hf": [[10.87, 8.256, 6.022], [3.149, 4.486, 5.109], [0.417, 5.435, 4.012], [1.95, 8.496, 3.661], [9.446, 7.263, 9.361], [9.22, 3.514, 9.378], [3.442, 3.161, 1.735], [1.262, 5.828, 0.834]], "La": [[2.549, 11.06, 1.516], [6.409, 4.898, 3.049], [4.756, 6.975, 10.249], [1.157, 1.587, 4.384], [1.55, 5.833, 8.205], [6.094, 8.665, 2.251], [9.872, 3.345, 1.852], [9.239, 3.4, 5.848], [6.224, 0.963, 0.726], [3.147, 9.443, 7.293], [1.329, 9.001, 10.367], [3.11, 1.108, 9.489], [4.833, 0.096, 4.29], [9.959, 8.102, 2.106], [7.371, 0.707, 8.29]], "O": [[3.445, 10.066, 10.309], [9.882, 10.271, 0.971], [8.871, 8.053, 11.179], [8.445, 1.163, 2.231], [10.055, 0.753, 8.928], [1.105, 2.2, 8.904], [5.727, 8.845, 11.21], [1.948, 6.362, 2.81], [5.979, 4.806, 10.133], [8.187, 2.882, 7.819], [7.55, 2.772, 10.558], [11.207, 1.97, 6.394], [0.384, 6.66, 10.464], [1.148, 8.916, 1.801], [1.123, 0.343, 10.903], [7.333, 5.78, 5.616], [3.41, 5.033, 9.307], [1.679, 5.827, 5.598], [3.732, 1.683, 0.399], [5.439, 6.511, 1.595], [10.193, 9.39, 9.44], [3.015, 6.79, 0.576], [1.846, 3.961, 0.843], [5.444, 9.276, 8.441], [5.429, 0.499, 9.76], [5.91, 1.121, 6.395], [10.405, 2.722, 10.84], [0.029, 7.618, 4.05], [2.014, 3.626, 6.872], [4.145, 2.772, 5.469], [8.084, 3.263, 3.739], [11.175, 1.104, 2.556], [10.83, 5.616, 2.025], [7.641, 10.159, 6.771], [8.019, 6.865, 3.328], [9.829, 5.805, 5.15], [4.818, 5.685, 5.117], [3.429, 0.714, 6.991], [1.641, 8.61, 5.755], [7.847, 7.737, 8.401], [3.091, 1.662, 2.948], [6.72, 9.998, 4.119], [1.864, 3.834, 3.804], [6.141, 1.673, 3.261], [4.042, 4.763, 2.923], [1.292, 10.345, 8.377], [2.418, 10.458, 3.871], [8.996, 5.366, 9.696], [8.797, 8.184, 5.467], [8.363, 0.92, 4.897], [10.826, 7.269, 7.745], [10.428, 10.084, 6.524], [2.718, 7.768, 8.792], [4.897, 10.704, 1.987], [3.875, 8.041, 3.188], [7.675, 10.809, 10.452], [5.83, 7.844, 6.271], [10.801, 3.995, 7.953], [5.573, 3.414, 1.084], [9.486, 10.033, 3.637], [5.529, 5.55, 7.632], [7.819, 4.635, 1.103], [10.712, 3.593, 4.016], [4.736, 2.745, 8.153]], "Si": [[5.839, 6.246, 6.231], [7.7, 1.671, 3.63], [8.493, 6.716, 4.877], [4.558, 1.886, 6.767], [6.749, 3.998, 0.067], [0.708, 2.884, 7.493]]}}, "structure_relaxed_by_dft": {"cubic_cell_side_angstrom": 11.227, "positions_angstrom": {"Al": [[5.24, 9.997, 10.014], [9.821, 11.225, 2.402], [4.891, 4.355, 8.746], [8.245, 10.2, 5.036], [6.822, 8.74, 7.424], [9.019, 9.796, 10.742], [10.776, 10.565, 8.143], [0.003, 1.385, 10.085], [3.736, 6.494, 2.249]], "Hf": [[10.86, 8.252, 6.012], [3.15, 4.483, 5.085], [0.418, 5.426, 4.005], [1.947, 8.484, 3.657], [9.449, 7.245, 9.351], [9.201, 3.504, 9.374], [3.433, 3.167, 1.735], [1.262, 5.823, 0.825]], "La": [[2.54, 11.062, 1.522], [6.397, 4.889, 3.052], [4.749, 6.973, 10.235], [1.155, 1.588, 4.404], [1.547, 5.825, 8.178], [6.097, 8.647, 2.247], [9.874, 3.33, 1.862], [9.224, 3.409, 5.844], [6.209, 0.981, 0.728], [3.164, 9.424, 7.27], [1.329, 8.993, 10.348], [3.104, 1.087, 9.474], [4.814, 0.12, 4.273], [9.957, 8.078, 2.087], [7.348, 0.706, 8.276]], "O": [[3.457, 10.047, 10.321], [9.872, 10.256, 0.963], [8.878, 8.047, 11.165], [8.436, 1.151, 2.221], [10.039, 0.761, 8.928], [1.103, 2.2, 8.907], [5.745, 8.823, 11.192], [1.94, 6.368, 2.793], [5.965, 4.803, 10.12], [8.171, 2.877, 7.81], [7.533, 2.761, 10.553], [11.18, 1.939, 6.411], [0.356, 6.673, 10.454], [1.146, 8.902, 1.792], [1.113, 0.334, 10.892], [7.338, 5.766, 5.624], [3.387, 5.019, 9.302], [1.691, 5.826, 5.582], [3.72, 1.693, 0.396], [5.431, 6.501, 1.598], [10.183, 9.387, 9.413], [3.01, 6.786, 0.572], [1.833, 3.958, 0.839], [5.447, 9.276, 8.431], [5.417, 0.505, 9.747], [5.904, 1.122, 6.373], [10.39, 2.724, 10.842], [0.032, 7.611, 4.04], [1.996, 3.61, 6.84], [4.124, 2.764, 5.452], [8.086, 3.264, 3.734], [11.169, 1.098, 2.558], [10.827, 5.597, 2.035], [7.636, 10.15, 6.77], [8.012, 6.867, 3.323], [9.829, 5.802, 5.142], [4.828, 5.673, 5.101], [3.424, 0.694, 6.961], [1.647, 8.586, 5.754], [7.852, 7.721, 8.38], [3.107, 1.666, 2.959], [6.704, 9.996, 4.114], [1.874, 3.836, 3.767], [6.131, 1.701, 3.248], [4.026, 4.776, 2.921], [1.302, 10.343, 8.352], [2.413, 10.449, 3.89], [8.98, 5.355, 9.697], [8.781, 8.182, 5.474], [8.358, 0.919, 4.893], [10.814, 7.254, 7.73], [10.416, 10.081, 6.505], [2.726, 7.754, 8.777], [4.894, 10.695, 1.978], [3.873, 8.03, 3.193], [7.648, 10.785, 10.448], [5.815, 7.834, 6.277], [10.78, 3.99, 7.955], [5.548, 3.43, 1.085], [9.46, 10.004, 3.621], [5.509, 5.533, 7.625], [7.817, 4.624, 1.112], [10.721, 3.571, 4.039], [4.709, 2.734, 8.142]], "Si": [[5.837, 6.232, 6.228], [7.694, 1.672, 3.623], [8.488, 6.711, 4.874], [4.545, 1.881, 6.753], [6.74, 4.0, 0.071], [0.699, 2.876, 7.491]]}}, "run_times": ["melt and quench on the learned potential PET-MAD-S 1.6 (with VASP's single points, to correct its pressure), 6 runs (97 to 102 atoms): 7,129 to 14,364 s each on 4 vCPUs (AMD EPYC).", "r²SCAN+rVV10 relaxation in VASP, 6 runs (97 to 102 atoms): 379 to 1,625 s each on 16 vCPUs (AMD EPYC, Intel Xeon).", "r²SCAN response to a field in VASP, 4 runs (100 to 102 atoms): 1,531 to 3,650 s each on 16 vCPUs (AMD EPYC).", "r²SCAN+rVV10 force constants in VASP, 4 runs (100 to 102 atoms): 702 to 1,624 s each on 16 vCPUs (AMD EPYC).", "r²SCAN+rVV10 elastic constants in VASP, 6 runs (97 to 102 atoms): 1,029 to 2,543 s each on 16 vCPUs (AMD EPYC, Intel Xeon).", "HSE06 levels in VASP, 4 runs (100 to 102 atoms): 310 to 385 s each on 16 vCPUs (AMD EPYC, Intel Xeon).", "r²SCAN optical spectrum in VASP, 4 runs (100 to 102 atoms): 722 to 1,377 s each on 16 vCPUs (AMD EPYC, Intel Xeon)."]}